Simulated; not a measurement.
{"formula": "Ge0.867Zn0.133Te", "space_group": "R3m", "property": "random alloy", "of": {"alloy": "Ge1-xZnxTe", "x": 0.133}, "method": {"name": "r²SCAN+rVV10 on a special quasirandom cell of 90 atoms, at 0 K and without the entropy of mixing; the gap is HSE06's without spin–orbit coupling, self-consistent on one k-point, plus what a dense mesh adds in the end members, and with degenerate band edges averaged", "program": "Our DFT code, and icet 4.0 for the arrangement", "known_error": "In our tests on 27 semiconductors to which it gave under 1 eV, HSE06 missed the measured gap by 0.2 eV on average."}, "notes": ["A point with no name holds a band edge of an end member, and in the alloy may lie on a valley's slope.", "The distances are means over each shared site's 3 nearest atoms.", "The formation energy is relative to diamond Ge, hcp Zn and trigonal Te.", "Coordinates of k are in the reciprocal axes of the conventional cell."], "structure": {"cell": {"a": 4.166, "c": 10.89}, "sites": [[{"Ge": 0.867, "Zn": 0.133}, "3a", 0, 0, 0], ["Te", "3a", 0, 0, 0.4602]], "relaxed_in": "r²SCAN+rVV10", "starting_structure": "one between the relaxed GeTe and ZnTe, both begun in the structure of GeTe, which is a calculated one from the Materials Project"}, "values": {"band_gap_eV": 0.95, "band_gap_with_spin_orbit_eV": 0.89, "gap_type": "indirect", "valence_top_at": "near k = (0.17, 0, 0.76)", "conduction_bottom_at": "zone-boundary point k = (0.5, 0, 0.5)", "least_direct_gap_eV": 1.23, "gaps_to_the_conduction_edge_at_other_points_eV": {"near k = (0.37, 0, 0.44)": 1.17, "zone-boundary point k = (0, 0, 1.5)": 1.33, "near k = (0, 0, 1.2)": 1.56}, "bowing_at_this_x_eV": null, "end_members_gaps_in_this_structure_eV": {"GeTe": 0.72}, "mixing_energy_meV_per_atom": 3.8, "interaction_parameter_eV_per_shared_site": 0.066, "formation_energy_eV_per_atom": -0.071, "density_g_per_cm3": 6.07, "volume_Å3_per_atom": 27.28, "volume_above_vegards_law_percent": -1.1, "mean_nearest_neighbour_distances_Å": {"Ge–Te": 2.81, "Zn–Te": 2.61}}, "ground_state": {"method": "r²SCAN+rVV10", "program": "our DFT code", "energy_above_hull_meV_per_atom": 60}, "repeats": [{"of": "a random alloy's supercell", "report": ["Where the record gives no value, any figure that this repeat has for it isn't a value either.", "VASP and our DFT code each calculated the alloy's cell and its end members' again in r²SCAN+rVV10, with the atoms held. The cell had fewer k-points than for its values, whose error the two codes share.", "VASP's mixing energy is 0.0 meV per atom higher, and its forces on the cell differ by up to 0.02 eV/Å.", "On those k-points the cell's gap is 0.69 eV in VASP, and 0.70 in our DFT code. HSE06 wasn't repeated."], "run_times": {"this_calculation": ["Our DFT code, r²SCAN+rVV10 single point with band energies (90 atoms, 1 k-point, bands at 2 k-points): 80 s on 16 vCPUs (Intel Xeon).", "Our DFT code, r²SCAN+rVV10 single point with band energies (2 atoms, 9×9×9 k-mesh, bands at 2 k-points): 8 s on 4 vCPUs (Intel Xeon).", "Our DFT code, r²SCAN+rVV10 single point with band energies (2 atoms, 9×9×9 k-mesh, bands at 2 k-points): 7 s on 4 vCPUs (AMD EPYC)."]}}], "notes_on_the_results": {"notes": ["The gap with spin–orbit coupling is HSE06's, less the 0.06 eV that the coupling takes from r²SCAN+rVV10's gap in this cell.", "The bowing has no value, since the end members' structures differ too much. Taken as they stand, the gaps would give 2.12 eV.", "That figure is of the gap from near k = (0.17, 0, 0.76) to zone-boundary point k = (0.5, 0, 0.5), which is 0.72 eV in GeTe and 4.29 in ZnTe.", "In the form that it relaxes to, ZnTe has a gap of 1.89 eV.", "ZnTe keeps this space group, but differs much from GeTe in its atoms' places or its cell's shape, and the mixing energy and Vegard's law are taken from that form.", "Among measured and predicted phases the hull is of GeTe (R-3m) and ZnTe (F-43m), and lies 56 meV per atom below those end members.", "The structure is the supercell's average, in GeTe's symmetry, and the atoms lie up to 0.68 Å from its sites. A learned potential took the relaxation's first steps, and DFT finished it."]}, "run_times": {"this_property": ["Our DFT code, r²SCAN+rVV10 single point, 3 runs (2 atoms): from 4 s (196 k-points, spin-polarised) to 10 s (360 k-points) on 4 vCPUs, summing to 19 s.", "Our DFT code, r²SCAN+rVV10 relaxation, 2 runs (2 atoms): 7 s (7×7×7 k-mesh, 8 steps) and 7 s (9×9×9 k-mesh, 6 steps) on 4 vCPUs (Intel Xeon 6975P-C).", "Our DFT code, r²SCAN+rVV10 single point with band energies, 3 runs (2 atoms, 432 k-points): from 7 s (bands at 11 k-points) to 11 s (bands at 249 k-points) on 4 vCPUs, summing to 26 s.", "Our DFT code, r²SCAN+rVV10+SOC single point with band energies (2 atoms, 6×6×6 k-mesh, bands at 10 k-points): 8 s on 4 vCPUs (Intel Xeon Platinum 8259CL).", "The learned potential PET-MAD, first guess at the structure, which DFT may not use (2 atoms): 16 s on 4 vCPUs (AMD EPYC).", "Our DFT code, r²SCAN+rVV10 single point, 3 runs (2 atoms): from 4 s (162 k-points, spin-polarised) to 8 s (360 k-points) on 4 vCPUs (Intel Xeon), summing to 18 s.", "Our DFT code, r²SCAN+rVV10 relaxation, 4 runs (2 atoms): from 5 s (98 k-points, 4 steps) to 13 s (9×9×9 k-mesh, 8 steps) on 4 vCPUs (Intel Xeon), summing to 37 s.", "Our DFT code, r²SCAN+rVV10 relaxation (90 atoms, 2×2×2 k-mesh, 6 steps): 2.6 min on 16 vCPUs (Intel Xeon).", "Our DFT code, r²SCAN+rVV10 single point with band energies, 4 runs (2 atoms): from 4 s (45 k-points, bands at 9 k-points) to 6 s (162 k-points, bands at 113 k-points) on 4 vCPUs (Intel Xeon), summing to 19 s.", "Our DFT code, r²SCAN+rVV10 single point with band energies (90 atoms, 1 k-point, bands at 11 k-points): 73 s on 16 vCPUs (AMD EPYC).", "The learned potential PET-MAD, relaxations of the shaken end members, with the choice of their supercell (90 atoms): 42 s on 4 vCPUs (Intel Xeon).", "Our DFT code, HSE06 single point with band energies, 4 runs (2 atoms, bands at 9 k-points): from 7 s to 11 s (both of those: 45 k-points) on 16 vCPUs, summing to 39 s.", "icet and the learned potential PET-MAD, search for a special quasirandom structure, and its relaxation to start DFT from (90 atoms): 43 s on 4 vCPUs (Intel Xeon).", "Our DFT code, r²SCAN+rVV10+SOC single point with band energies, 2 runs (2 atoms, 45 k-points, bands at 9 k-points): 7 to 8 s each on 4 vCPUs (Intel Xeon).", "Our DFT code, r²SCAN+rVV10+SOC single point with band energies (90 atoms, 1 k-point, bands at 2 k-points): 1.9 min on 16 vCPUs (AMD EPYC).", "Our DFT code, HSE06 single point with unfolded bands (90 atoms, 1 k-point, bands at 5 k-points): 60 min on 32 vCPUs (Intel Xeon).", "Together these used 34 vCPU-hours.", "Of these, the runs added for a random alloy's supercell (methods run: r²SCAN+rVV10, a learned potential, HSE06, r²SCAN+rVV10+SOC) used 34 vCPU-hours.", "A calculation may also rest on runs that weren't added for it.", "Its runs, timed or not, include those on its pure end members."]}}